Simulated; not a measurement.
{"formula": "Mg2Ge", "space_group": "Fm-3m", "property": "self-trapping of a carrier as a small polaron", "of": {"carrier": "hole"}, "method": {"name": "r²SCAN supercell at one k-point, searched from several distortions in PBEsol, with the carrier's self-interaction avoided by taking its energy from an orbital of the distorted, neutral cell and its forces from a run with a twentieth of it", "program": "VASP 6.6.1, with our DFT code for the permittivities", "known_error": "In 34 cases in oxides and halides, of which only three were free holes, it agreed with measurement on whether a carrier traps itself."}, "notes": ["A starting distortion around a single atom was calculated for Ge, and for no other element."], "caution": "The crystal's structure or ground state is in some doubt; see the notes after the results.", "values": {"trapping_energy_eV": 0.0}, "structure": {"cell": {"a": 6.367}, "sites": [["Mg", "8c", 0.25, 0.25, 0.25], ["Ge", "4a", 0, 0, 0]], "relaxed_in": "r²SCAN", "starting_structure": "a measured one from the Crystallography Open Database"}, "ground_state": {"method": "r²SCAN", "program": "our DFT code", "energy_above_hull_meV_per_atom": 0, "magnetic_order": "none"}, "notes_on_the_results": {"notes": ["The supercell has 48 atoms, and its images lie 11.0 Å apart. In that cell, at one mean-value k-point, away from Γ, VASP relaxed one starting distortion with PBEsol, in which it never bound the hole, and then that one with r²SCAN. In r²SCAN, at that k-point, the undistorted cell's highest filled orbital is 84% on Ge and 16% on Mg, counting only what lies within spheres about the atoms.", "No self-trapped hole was found. From the likeliest starting structure it spread too far to count as localised in both functionals, even when the forces that it exerts on the atoms were artificially increased. So the trapping energy is given as 0. A large polaron, wider than the cell, isn't ruled out.", "The remaining notes are on the crystal's structure and ground state.", "In r²SCAN, a gap as narrow as this crystal's is often half the real one, or less."]}, "run_times": {"this_property": ["Our DFT code, r²SCAN single point (3 atoms, 5×5×5 k-mesh): 3 s on 4 vCPUs (Intel Xeon).", "Our DFT code, r²SCAN DFPT Γ-point phonons, permittivity and Born charges with their ground state (3 atoms, 6×6×6 k-mesh, 9×9×9 k-mesh for the density and further k-points of its own for the field's response): 27 s on 4 vCPUs (Intel Xeon)."]}}